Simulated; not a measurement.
{"film": "amorphous In–Ga–Zn oxide (In:Ga:Zn = 2:1:3)", "defect": "one H in an oxygen vacancy", "series": "Single H atoms in oxygen vacancies in amorphous In–Ga–Zn oxide (In:Ga:Zn = 2:1:3), from site to site", "method": "Plane-wave PAW DFT in our DFT code, at the one k-point (¼, ¼, ¼) and at the film's own fixed lattice. r²SCAN found the structures, with the middle of a smooth cutoff at 330 eV in the searches and then at 540 eV. HSE06, DD-PBE0 and HISS are single points at those structures, at 510 eV. DD-PBE0 has 1/ε∞ = 0.26 of exact exchange, by the film's calculated ε∞, and HISS is a double range-separated hybrid. An even number of electrons was relaxed without spin, and then tested for a lower magnetic state in r²SCAN, but in the hybrids only at saddles with a narrow gap. \"HSE06, relaxed\" is no single point, but has each structure converged again in HSE06. At each charge DFT relaxed starting structures about the site, and for a full shell that stayed there a learned potential proposed more. The lowest form at the site was taken, which needn't be the lowest in the cell. Where hops were searched, it then settled, step by step, into any lower minimum that it reaches with its electrons kept, either over less than 0.2 eV or, if that minimum is no hop away, by a way no higher than its lowest hop. Values are for the settled form unless they say otherwise. Only forms with the H on metal were searched, and a hydroxyl beside trapped electrons may lie lower. Further electrons count as the defect's if a metal within 4.2 Å of the H has a good share of them, so their trap may be a new bond beside it. Some starts at −1 moved metals or an O by 1 to 3 Å to make room for one, and how fast such a form arises is unknown. The learned potential followed up only the first round of those starts, and only where that gave a new or lower form. A formation energy has the Fermi level at the conduction edge, counts O from ½O₂ and H from ½H₂ at rest, and has Kumagai and Oba's correction for a charge's images. A level (q/q′) is the Fermi level at which those charges tie. Levels are counted from the same method's conduction edge in the perfect cell, with its atoms at rest, so a negative one is in the gap and a positive one in the band. That edge is at Γ, from a 2×2×2 mesh. Electrons that spread over more than a quarter of the atoms are the band's, and give no value. Atoms' shares and charges, lengths and harmonic wavenumbers are r²SCAN's. A free energy adds the ideal gas and three modes for each atom that comes or goes, and no other change in the film's vibrations or edges. To see whether the glass itself had relaxed, each full shell's form was undone, with any missing O put back in the best of up to 25 holes. A form one hop away wasn't, and may include such a gain. It's the end of one of the lowest few hops, and others may end lower. In, Ga and Zn count as bonded to O within 2.65, 2.35 and 2.5 Å, and to H within 2.45, 2.2 and 2.25. A bond to O is broken or made if it passes that by 0.15 Å on both sides. Coordinates are in Å from the O, the vacant site, the H or the middle of two H.", "film's_making": "The film is modelled by 7 cubic, periodic and stoichiometric cells of 162 atoms, with no surface and no hydrogen of their own. A learned potential cooled each from a melt, at 10 K/ps from 1,900 to 700 K, at no pressure. 3 more of this film's cells were dropped for beginning to crystallise. r²SCAN relaxed the cells to zero pressure, though a cube keeps a shear stress of about 1 GPa, and aged them: it put a vacancy (neutral, and +2) or a proton at each O, or a hydride beside each metal atom, relaxed, undid that and relaxed again, and kept any form that was over 0.04 eV lower with no O–O or metal–metal bond. A wider search can still find lower ones. A sputtered or ALD film isn't made so, and its structure may differ.", "known_errors": "At 34 sites r²SCAN's search was repeated with twice the effort and another seed. Of their 60 forms, 49 kept their energy within 0.05 eV. Seven came out lower, by up to 0.4 eV (about 30% of r²SCAN's gap), and four higher, by up to 0.75. Forms in five compositions were relaxed again in cells eight times as large, in r²SCAN at the lower cutoff and with no new search. Some bare vacancies then gave their electrons to the band, and fell by 0.4 to 1.5 eV (30% of r²SCAN's gap or more), so the small cell can hold forms that a film wouldn't. They were all three neutral ones whose filled level lay within 0.3 eV of the conduction edge, three of 13 from there to 0.7, and seven of nine at +1 within 0.6, but none of 13 deeper forms. With electrons kept at the defect, 39 levels moved by 0.05 eV (root mean square; 4% of that gap), and 81 formation energies by 0.06, but 20 others, in which more than five atoms move over 0.5 Å, by 0.18 (15%). At the same structures, 16 r²SCAN levels differed in VASP by 0.04 eV, and 40 formation energies by 0.07 (root mean squares; 3 and 5% of the gap). From each method's conduction edge, 29 levels lay on average 0.57 eV higher in r²SCAN than in the RPA with G₀W₀'s edge, and 0.40 higher in HSE06 (19 and 14% of G₀W₀'s gap). DD-PBE0's and HISS's differed from the RPA's by 2 and 5% of it (root mean squares), though their gaps are 17% wider. Those tests were made before starts that rearrange the film were added at −1. With about twice the starts, that form's energy then stayed within 0.05 eV at 11 of 16 sites, fell at two, by up to 0.7 eV (about half of r²SCAN's gap), and rose at three, by up to 0.5. In cells eight times as large, 20 forms with two electrons trapped beside one H were relaxed again too. Five of the nine whose filled level lay over r²SCAN's conduction edge or within 0.3 eV of it gave them to the band, but none of 11 deeper ones. With their electrons kept, their levels moved by 0.05 eV (root mean square; 3% of r²SCAN's gap). ", "lab_check": "We found no measured thermodynamic level or formation energy of this defect in an amorphous film, so those and their trends with composition are unchecked. In crystalline ZnO, r²SCAN makes H on an O site a shallow donor, as is observed. Five of hydrogen's harmonic wavenumbers in crystalline ZnO and In₂O₃ were 5.3% from measured ones in r²SCAN (root mean square, with the stretches' anharmonicity taken out), which just misses our bar of 5%. This defect's two were 8% low and 5% high. HSE06's gap of amorphous InGaZnO₄ is 21% under measured ones, and DD-PBE0's and HISS's are 8 to 9% over.", "cell": {"atoms": "In24 Ga12 Zn36 O90", "side_Å": 12.56, "film's_density_g/cm³": 6.06}, "site": "cell 6, site 121 (In2Ga), an O that was chosen at random, apart from its cell's others", "that_O_in_the_perfect_film": {"its_metals_(and_how_many_O_each_has)": "Ga at 1.89 Å (5 O), In at 2.09 Å (5 O), In at 2.19 Å (6 O)", "Bader_charge_e": -1.3, "electron's_potential_energy_over_the_mean_at_O_eV": 0.27, "atoms_within_3.5_Å_xyz": "O 0.00 0.00 0.00; Ga -0.18 0.44 1.83; In -0.32 1.67 -1.22; In 1.09 -1.57 -1.07; O -0.77 -1.43 2.29; O 2.87 -0.62 -0.03; O -1.19 0.30 -2.71; Zn -2.03 -1.98 0.93; O -2.88 -0.87 -0.35; O 1.67 2.47 -0.63; O -1.92 1.07 2.11; O 0.29 2.44 1.82; O 1.63 -0.19 -2.60; O 1.48 -0.02 2.76; Ga -2.14 -1.16 -2.03; O 1.16 -2.89 0.66; O -2.07 2.42 -0.37; Zn 2.85 1.12 -1.32; Zn 1.30 -1.97 2.41; O -0.89 -2.57 -2.00"}, "cell's_gap_eV": {"r²SCAN": 1.0, "HSE06": 2.11, "DD-PBE0": 2.89, "HISS": 3.0, "HSE06, relaxed": 2.18}, "calculated_static_permittivity_in_the_correction": 14.4, "charges": [{"charge": "+1", "starting_structures": "28", "hydrogen_is": "H on metal", "hydrogen": [{"nearest_O_Å": 2.636, "its_metals": "In at 1.97 Å (4 O), In at 2.03 Å (5 O)", "Bader_charge_e": -0.46}], "from_the_chosen_site_Å": 0.37, "film's_change": {"furthest_move": "In by 1.28 Å", "move_over_0.5_Å": "1 In, 3 O and 2 Ga", "bonds_broken": "3 In–O, 1 Ga–O and 2 Zn–O", "bonds_made": "2 In–O, 2 Ga–O and 2 Zn–O"}, "atoms_within_3.5_Å_xyz": "H 0.00 0.00 0.00; In -0.42 1.72 -0.86; In 1.09 -1.55 -0.73; O -1.24 0.32 -2.31; O 1.66 -0.15 -2.23; O 2.78 -0.53 0.32; O 1.47 2.47 -0.19; O -2.84 -0.73 0.04; Ga -2.19 -1.16 -1.64; Ga -0.39 0.40 3.04; O -0.83 -1.38 2.66; O -1.82 1.23 2.25; O -0.93 -2.55 -1.62; Zn -2.14 -1.93 1.31; Zn 2.76 1.24 -0.98; O 1.12 -2.82 1.00; O -2.14 2.54 -0.07; O 1.46 -0.01 3.16", "H's_wavenumbers_cm⁻¹": [1079, 873, 716], "formation_energy_eV": {"r²SCAN": 2.78, "HSE06": 2.62, "DD-PBE0": 2.97, "HISS": 3.15, "HSE06, relaxed": 2.64}, "of_which_the_images'_correction_in_r²SCAN_eV": 0.09, "to_add_for_a_free_energy_eV": {"note": "Those two gases can't be in equilibrium together. In H₂, water sets a far lower potential for O, which wasn't calculated."}}, {"charge": "0", "starting_structures": "10, of which 8 gave electrons to the conduction band", "hydrogen_is": "H on metal", "hydrogen": [{"nearest_O_Å": 2.856, "its_metals": "In at 1.88 Å (4 O), In at 2.19 Å (5 O)", "Bader_charge_e": -0.46}], "trapped_electrons": {"of_the_highest_filled_level": "Ga with 3 O has 24% (and gains 0.49 e), Zn with 3 O has 18% (and gains 0.21 e)", "closest_of_those_metals": "Ga–Zn at 2.46 Å, against 3.14 in the perfect film"}, "from_the_chosen_site_Å": 0.49, "film's_change": {"furthest_move": "In by 1.49 Å", "move_over_0.5_Å": "2 In, 9 O, 1 Zn and 2 Ga", "bonds_broken": "6 In–O, 2 Ga–O and 4 Zn–O", "bonds_made": "5 In–O, 2 Ga–O and 5 Zn–O"}, "trapped_electrons'_Kohn–Sham_level_eV": {"r²SCAN": -0.68, "HSE06": -1.41, "DD-PBE0": -2.17, "HISS": -2.17, "HSE06, relaxed": -1.35}, "formation_energy_eV": {"r²SCAN": 4.95, "HSE06": 4.79, "DD-PBE0": 4.79, "HISS": 4.95, "HSE06, relaxed": 4.77}}, {"charge": "−1", "starting_structures": "123, of which 86 gave electrons to the conduction band, 1 trapped their charge elsewhere in the film and 1 went to another place or bonding", "hydrogen_is": "H on metal", "hydrogen": [{"nearest_O_Å": 2.826, "its_metals": "In at 1.88 Å (4 O), In at 2.19 Å (5 O)", "Bader_charge_e": -0.46}], "trapped_electrons": {"of_the_highest_filled_level": "Ga with 3 O has 23% (and gains 0.74 e), Zn with 3 O has 20% (and gains 0.38 e)", "closest_of_those_metals": "Ga–Zn at 2.28 Å, against 3.14 in the perfect film"}, "from_the_chosen_site_Å": 0.54, "film's_change": {"furthest_move": "In by 1.53 Å", "move_over_0.5_Å": "2 In, 9 O, 2 Zn and 2 Ga", "bonds_broken": "6 In–O, 2 Ga–O and 4 Zn–O", "bonds_made": "5 In–O, 2 Ga–O and 5 Zn–O"}, "atoms_within_3.5_Å_xyz": "H 0.00 0.00 0.00; In -0.34 1.76 -0.58; In 1.15 -1.72 -0.71; O 1.63 2.31 0.02; O 1.74 -0.34 -2.21; O -2.78 -0.91 0.26; O 2.88 -0.63 0.34; Ga -2.17 -1.48 -1.48; O -0.69 -2.67 -1.38; O -1.19 1.64 -2.40; Zn 2.86 1.02 -0.92; O -2.07 2.45 0.32; Ga -0.37 0.28 3.26; O 1.18 -2.89 1.11; O -0.85 -1.49 2.91; Zn -2.19 -2.07 1.59; O -1.88 1.11 2.66; O 1.50 -0.15 3.16", "H's_wavenumbers_cm⁻¹": [1231, 730, 631], "trapped_electrons'_Kohn–Sham_level_eV": {"r²SCAN": -0.24, "HSE06": -0.82, "DD-PBE0": -1.56, "HISS": -1.38, "HSE06, relaxed": -0.88}, "formation_energy_eV": {"r²SCAN": 4.88, "HSE06": 4.47, "DD-PBE0": 4.13, "HISS": 4.23, "HSE06, relaxed": 4.44}, "of_which_the_images'_correction_in_r²SCAN_eV": 0.04, "to_add_for_a_free_energy_eV": {"note": "Those two gases can't be in equilibrium together. In H₂, water sets a far lower potential for O, which wasn't calculated."}}], "level_(+1/−1)_from_the_conduction_edge_eV": {"r²SCAN": 1.05, "HSE06": 0.92, "DD-PBE0": 0.58, "HISS": 0.54, "HSE06, relaxed": 0.9}, "stable_charge_at_the_conduction_edge,_before_any_hop": {"r²SCAN": "+1", "HSE06": "+1", "DD-PBE0": "+1", "HISS": "+1", "HSE06, relaxed": "+1"}, "those_methods_agree_on_it": true, "notes": ["At charge +1, the film doesn't go back once the defect is undone, but in r²SCAN stays 0.34 eV over where it began.", "At charge 0, the program warns of unconfirmed_state in r²SCAN, HSE06, DD-PBE0, HISS and relaxed HSE06.", "At charge −1, in r²SCAN, the highest filled level lies over the conduction edge or within 0.3 eV of it, so in a larger cell the band may take its electrons."], "note_on_the_runs": "A run of rough relaxations has up to four, with the time of all and the steps of the longest.", "run_times": ["rough r²SCAN relaxations of a search, in our DFT code, 14 runs (162 atoms): 36 to 275 s each on 8 vCPUs (AMD EPYC, Intel Xeon).", "relaxations with a learned potential, and not DFT, 2 runs (162 atoms): 6 to 8 s each on one shared H100.", "rough r²SCAN relaxations of a search, in our DFT code, 72 runs (162 atoms): 123 to 1,861 s each on 4 vCPUs (AMD EPYC, AMD EPYC 9755, Intel Xeon).", "r²SCAN relaxation and single point, in our DFT code, 7 runs (162 atoms): 141 to 951 s each on 8 vCPUs (AMD EPYC, AMD EPYC 9755, Intel Xeon).", "single points in HSE06, DD-PBE0, HISS, with the search for lower states, in our DFT code, 3 runs (162 atoms): 42 to 148 s each on one H100.", "HSE06 relaxation and single point, in our DFT code, 4 runs (162 atoms): 24 to 72 s each on one H100.", "single points in HSE06, DD-PBE0, HISS, with the search for lower states, in our DFT code (162 atoms): 2,348 s on 16 vCPUs (Intel Xeon).", "r²SCAN force constants by finite differences, in our DFT code, 3 runs (162 atoms): 144 to 353 s each on 8 vCPUs (AMD EPYC, AMD EPYC 9755, Intel Xeon).", "the molecule O₂ in each method, in our DFT code (2 atoms): 46 s on one H200.", "the molecule H₂ in each method, in our DFT code (2 atoms): 46 s on one H200.", "single points in HSE06, DD-PBE0, HISS, with the search for lower states, in our DFT code (162 atoms): 43 s on one H200.", "HSE06 relaxation and single point, in our DFT code (162 atoms): 19 s on one H200.", "single points in r²SCAN, HSE06, DD-PBE0, HISS, with the search for lower states, in our DFT code (162 atoms): 98 s on one H200.", "single points in HSE06, with the search for lower states, in our DFT code (162 atoms): 36 s on one H200."]}